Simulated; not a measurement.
{"material": "amorphous Zr₆₇N₃₃", "nominal_atomic_percent": {"N": 33.0, "Zr": 67.0}, "how_its_cells_were_made": "The learned potential PET-MAD-S 1.6 cooled 6 melts of about 99 atoms (starting temperature 3500 to 3800 K) at 230 to 760 K/ps, with its pressure corrected to DFT's, to 45% of their starting temperature, and then to 300 K in a few ps. VASP, in r²SCAN at one k-point, without spin, then relaxed each glass's atoms and volume at 0 K. Springs keep nitrogen atoms from pairing while a cell is hot, so a real melt might lose that nitrogen as gas. So fast a quench leaves more disorder than a real glass has, and the composition may really crystallise or unmix.", "cell": "Number 1 of 3. One cell's values scatter about the glass's.", "atoms_in_the_cell": {"N": 32, "Zr": 65}, "structure": {"method": "A learned potential's quench, relaxed in r²SCAN by VASP.", "cubic_cell_side_angstrom": 11.757, "positions_angstrom": {"N": [[10.54, 5.64, 3.03], [6.52, 1.61, 2.61], [11.1, 4.87, 6.04], [3.3, 2.13, 5.84], [8.56, 4.08, 9.28], [0.04, 8.38, 2.83], [9.59, 5.66, 11.26], [5.78, 3.01, 7.8], [2.36, 7.3, 8.15], [4.5, 8.25, 10.46], [2.72, 9.35, 2.16], [6.3, 2.75, 11.03], [0.41, 1.84, 5.08], [5.2, 6.06, 6.98], [0.45, 8.14, 11.64], [11.36, 9.18, 8.08], [8.11, 10.45, 2.66], [5.24, 10.69, 3.81], [4.45, 4.76, 1.33], [3.27, 11.01, 7.59], [8.9, 10.71, 5.29], [8.86, 9.01, 11.55], [5.29, 8.26, 5.4], [6.98, 6.63, 9.26], [8.99, 2.84, 2.63], [11.76, 0.28, 1.08], [3.47, 2.37, 11.34], [6.29, 0.05, 8.96], [6.72, 7.58, 3.28], [2.52, 7.18, 3.99], [3.66, 1.62, 2.69], [0.8, 4.2, 10.44]], "Zr": [[3.18, 11.25, 3.05], [0.43, 4.6, 2.08], [10.44, 0.57, 5.85], [7.49, 11.37, 6.99], [1.54, 9.15, 4.29], [0.8, 10.05, 1.1], [9.15, 6.38, 9.24], [10.15, 9.66, 3.62], [3.97, 9.75, 0.3], [5.05, 0.73, 10.77], [1.99, 0.44, 6.11], [4.5, 8.34, 3.24], [9.09, 6.01, 6.12], [6.9, 4.91, 7.84], [10.37, 3.56, 10.56], [7.12, 9.49, 4.5], [2.52, 4.32, 0.07], [8.51, 0.75, 3.62], [2.08, 1.21, 0.83], [10.9, 11.74, 8.31], [2.28, 11.26, 9.64], [4.31, 3.95, 6.38], [9.81, 9.15, 6.67], [7.38, 2.53, 6.15], [3.4, 5.32, 3.23], [0.2, 0.46, 3.33], [11.73, 6.67, 7.49], [10.4, 7.69, 1.2], [2.19, 8.14, 10.26], [9.24, 4.77, 1.48], [4.37, 10.14, 5.84], [6.58, 8.1, 7.32], [7.89, 10.77, 10.09], [9.95, 3.66, 7.6], [10.7, 2.13, 1.46], [6.32, 5.79, 2.03], [6.68, 8.13, 10.69], [1.07, 3.51, 6.41], [7.21, 4.78, 10.86], [10.45, 3.42, 4.33], [4.3, 6.62, 0.27], [7.18, 3.56, 3.61], [4.88, 9.96, 8.96], [7.64, 8.62, 1.63], [1.56, 2.35, 9.69], [4.64, 6.52, 8.99], [5.14, 1.26, 4.4], [7.79, 2.04, 0.73], [4.66, 1.07, 7.64], [8.8, 6.76, 3.69], [10.78, 9.15, 10.14], [4.91, 2.72, 1.35], [1.77, 7.41, 1.74], [9.56, 10.91, 1.03], [2.21, 2.57, 3.81], [6.07, 6.25, 4.98], [6.23, 11.32, 1.96], [1.95, 5.22, 8.8], [11.1, 0.48, 10.79], [0.02, 6.08, 11.02], [4.62, 3.45, 9.68], [3.3, 7.08, 6.13], [1.64, 9.37, 7.49], [7.44, 2.04, 9.13], [0.34, 6.33, 4.46]]}}, "density": {"method": "The volume that VASP's r²SCAN gave after the learned potential's quench.", "known_error": "Against 31 measured amorphous metals it was 3% high on average, and its root-mean-square error in a change was 9%.", "g_per_cm3": 6.52}, "resistivity": {"method": "Calculated by the Kubo–Greenwood formula, in r²SCAN without spin, by our plane-wave PAW DFT code, at 500 eV on a shifted 3×3×3 mesh. The formula's delta function is broadened to a half-width of 0.1 eV at 1/e of its height. The conductivity is averaged over the axes. The structure is VASP's relaxed one, with no thermal motion, so the temperature enters only by the Fermi function. Spin–orbit coupling, localisation beyond the cell, and a real sample's impurities, voids and surfaces are left out.", "known_error": "It narrowly missed our bar on 93 measured amorphous metals with under 40% of Mn, Fe and Co. It was about 10% low on average, and the root-mean-square error of the logarithm was 26% (32% among films), against 53% for one constant. By a split made afterwards, the 71 that are based on transition metals give 21% against 28%, with 83% of clearly different pairs in the right order, where our bar is 85%. All ten that measure over 300 µΩ cm came out at 0.4 to 0.7 of that. Only one of the 93 held nitrogen, and none was a boride or phosphide of an early transition metal.", "cautions": ["Some of these results are doubtful; see the notes after them."], "at_300_k_microohm_cm": 244.0, "at_other_broadenings_microohm_cm": {"0.05 eV": 258.0, "0.2 eV": 232.0, "0.4 eV": 219.0}, "notes_on_the_results": {"cautions": ["In this cell, the program found no broadening at which the conductivity is level at 300 K.", "The ten checked alloys that were calculated at over 200 µΩ cm came out at 0.5 to 1.4 of their measured values, and mostly too low."]}}, "density_of_states": {"method": "Our sums over the same levels, in r²SCAN without spin, by our plane-wave PAW DFT code, each broadened by exp(−x²/s²) with s = 0.15 eV, and counting both spins.", "known_error": "It wasn't checked against measurements. A measured Sommerfeld coefficient is larger than the bare one, by the electrons' coupling to vibrations and spins.", "at_the_fermi_level_per_ev_and_atom": 0.54}, "run_times": ["r²SCAN ground state and Kubo–Greenwood sums in our DFT code (97 atoms): 166 s on 16 vCPUs (AMD EPYC)."]}